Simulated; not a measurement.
{"formula": "ScCoIr2B2", "space_group": "Cmmm", "property": "electric field gradients and quadrupole couplings", "method": {"name": "r²SCAN", "program": "dft", "known_error": "These runs use's own PAW data, which differ from the ground state's."}, "notes": ["The gradients are for atoms at rest. Vzz is the tensor's principal value of largest size. A coupling is the size of eQVzz/h, for the isotope's tabulated quadrupole moment Q (Stone, IAEA, INDC(NDS)-0833, 2021).", "Spin–orbit coupling is left out, which can move the gradients at and beside Ir. In our tests it moved some heavy elements' by next to nothing, and Bi's in Bi₂Se₃ by over half.", "The remaining notes are on the crystal's structure and ground state.", "r²SCAN puts the magnetic metals Cr, Fe and Co too low in energy beside many of their compounds, so one that has been made can seem unstable, most of all where that element is among its competing phases."], "caution": "Some of these results are doubtful; see the notes after them.", "values": {"sites": {"Sc": {"Vzz_1e21_V_per_m2": -1.74, "asymmetry": 0.27, "isotope": "45Sc", "quadrupole_coupling_size_MHz": 9.25, "highest_NQR_line_MHz": 1.97}, "Co": {"Vzz_1e21_V_per_m2": -0.47, "asymmetry": 0.3, "isotope": "59Co", "quadrupole_coupling_size_MHz": 4.72, "highest_NQR_line_MHz": 1.0}, "Ir": {"Vzz_1e21_V_per_m2": 18.2, "asymmetry": 0.71, "Vzz_axis": "along c", "isotope": "191Ir", "quadrupole_coupling_size_MHz": 358, "highest_NQR_line_MHz": 194}, "B": {"Vzz_1e21_V_per_m2": -0.31, "asymmetry": 0.21, "isotope": "11B", "quadrupole_coupling_size_MHz": 0.305, "highest_NQR_line_MHz": 0.154}}}, "structure": {"cell": {"a": 5.405, "b": 8.847, "c": 2.973}, "sites": [["Sc", "2a", 0, 0, 0], ["Co", "2c", 0.5, 0, 0.5], ["Ir", "4f", 0.25, 0.25, 0.5], ["B", "4i", 0, 0.3491, 0]], "relaxed_in": "r²SCAN", "starting_structure": "a calculated one, made by putting other elements into a structure from the Materials Project or the Crystallography Open Database and relaxing it with the learned potential PET-OMat"}, "ground_state": {"method": "r²SCAN", "program": "dft", "energy_above_hull_meV_per_atom": 49, "magnetic_order": "none"}, "notes_on_the_results": {"notes": ["By Löwdin's projections in the DFT code, Ir's d orbitals hold 7.87 electrons, and dxy + dx²−y² − (dxz + dyz)/2 − dz² is +0.12, with z along the axis of Vzz. These counts move charge from anions to cations, so they compare only between sites with like neighbours, and to about 0.03 electron. A positive imbalance makes Vzz more positive, but uneven p orbitals, which aren't counted, often outweigh it.", "The gradient at Ir is less sure than the known error says.", "At Sc, Co and B, a coarser mesh of k-points may change the gradient by up to a quarter, or by 0.04 × 10²¹ V/m² where it is small."]}, "run_times": {"this_property": ["r²SCAN single point with electric field gradients (6 atoms, 5,376 k-points): 1.7 min on 4 vCPUs (Intel Xeon).", "r²SCAN single point with electric field gradients on a coarser k-mesh as a check (6 atoms, 2,592 k-points): 32 s on 4 vCPUs (Intel Xeon).", "r²SCAN single point (6 atoms, 1,200 k-points): 23 s on 4 vCPUs (AMD EPYC).", "Together these used 11 vCPU-minutes."]}}